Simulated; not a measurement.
{"formula": "La3Ga5HfO14", "space_group": "P321", "property": "surface energy and band edges", "of": {"face": "(1 1 -2 1)", "terminations": ["2 O, with O at 0.39 Å, GaO (out of GaO2) at 0.93 Å and GaO at 1.13 Å beneath it as cut", "O (out of GaO2), with O at 1.02 Å beneath it as cut"]}, "method": {"name": "r²SCAN on a slab, with HSE06 for the band edges that are marked so", "program": "dft", "known_error": "We haven't tested such a face's values against measurement."}, "notes": ["The cut isn't flat, but goes round some atoms.", "The cut breaks 10.5 La–O (2.43 to 2.92 Å), 3.2 Hf–O (2.08 Å) and 2.1 Ga–O (1.85 to 1.86 Å) bonds per nm², for the two new faces together.", "The slab's two sides differ, so its energy and stress are their means, and any pair of numbers is in the order of the terminations.", "The slab is bare and stoichiometric. A learned potential (PET-OMat) chose its cut and starting positions, from which r²SCAN relaxed it, with its middle held. A reconstruction may have been missed.", "The values leave out spin–orbit coupling.", "The remaining notes are on the crystal's structure and ground state.", "The gap in r²SCAN is typically 20 to 30% too narrow, by our tests."], "caution": "Some of these results are doubtful; see the notes after them.", "structure": {"cell": {"a": 8.297, "c": 5.16}, "sites": [["La", "3e", 0.4264, 0, 0], ["Ga", "2d", "1/3", "2/3", 0.469], ["Ga", "3f", 0.7536, 0, 0.5], ["Hf", "1a", 0, 0, 0], ["O", "2d", "1/3", "2/3", 0.8185], ["O", "6g", 0.0829, 0.2281, 0.7568], ["O", "6g", 0.1469, 0.6879, 0.3034]], "relaxed_in": "r²SCAN", "starting_structure": "a calculated one from the Materials Project", "slab": {"atoms": 138, "thickness_A": 19.4, "surface_cell": {"a": 9.77, "b": 9.77, "gamma": 94.7}}}, "values": {"mean_surface_energy_J_per_m2": 1.09, "ionisation_energy_eV": null, "electron_affinity_eV": null, "mean_tensile_surface_stress_averaged_over_directions_N_per_m": 1.4, "outer_atoms_move_out_from_slab_middle_A": [{"O": {"least": -1.14, "greatest": -0.33}}, {"O": -1.06}]}, "ground_state": {"method": "r²SCAN", "program": "dft", "energy_above_hull_meV_per_atom": 2, "magnetic_order": "none"}, "notes_on_the_results": {"notes": ["Once relaxed, the slab seems to have an electric field inside, which tilts its levels from one face to the other. So its levels are unreliable, and aren't given as values.", "Relaxing forms new Ga–O bonds of 2.01 Å in place of severed ones.", "It moves O atoms by up to 2.6 Å, so the values are of a face that has rearranged, and may no longer end as it was cut.", "Another cut of this face, which the learned potential puts about as low or lower, wasn't calculated to the end or failed a check."]}, "run_times": {"this_property": ["The learned potential PET-OMat, first guess at the structure, which DFT may not use (23 atoms): 9 s on 4 vCPUs (AMD EPYC).", "The learned potential PET-OMat, screening and relaxations of candidate slabs, 5 runs: from 94 s (at most 128 atoms, 1 face) to 10 min (at most 128 atoms, 12 faces) on 16 vCPUs, summing to 19 min.", "r²SCAN single point, 20 runs: from 18 s (46 atoms, 6 k-points, cell with vacuum) to 20 min (138 atoms, 36 k-points, cell with vacuum) on 16 vCPUs, summing to 87 min.", "r²SCAN single point, 4 runs (23 atoms): from 49 s (54 k-points) to 81 s (72 k-points) on 4 vCPUs (Intel Xeon), summing to 4.1 min.", "r²SCAN relaxation in a fixed cell, 4 runs (cell with vacuum): from 49 s (46 atoms, 8 k-points, 10 steps) to 2.5 min (138 atoms, 4 k-points, 8 steps) on 16 vCPUs, summing to 6.7 min.", "r²SCAN single point with band energies, 2 runs (cell with vacuum): 5.2 min (69 atoms, 12 k-points, bands at 29 k-points) and 10 min (138 atoms, 9 k-points, bands at 14 k-points) on 16 vCPUs (Intel Xeon).", "r²SCAN single point with band energies (23 atoms, 36 k-points, bands at 1 k-point): 26 s on 4 vCPUs (Intel Xeon).", "HSE06 single point with band energies (23 atoms, 36 k-points, bands at 2 k-points): 36 s on 16 vCPUs (AMD EPYC).", "HSE06 single point, 2 runs (cell with vacuum): 2.1 min (46 atoms, 6 k-points) and 3.8 min (92 atoms, 4 k-points) on 16 vCPUs.", "Together these used 36 vCPU-hours.", "These runs were for 6 cuts of its faces together."]}}